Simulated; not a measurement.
{"formula": "CsCr(AsO4)2", "space_group": "C2/m", "property": "relaxed structure and formation energy", "method": {"name": "r²SCAN+U (U = 1 eV on Cr)", "program": "dft", "known_error": "On oxides and halides with a U in our tests, it missed measured formation enthalpies by 0.03 eV per atom and volumes by 1% on average. Its competing phases and elements may have used any of our builds. Put on one zero, their energies agreed within 0.13 meV per atom in nine of ten, but about one magnetic run in fifty ended in another state."}, "notes": ["A learned potential took the relaxation's first steps, and DFT finished it. No distortion of lower symmetry was looked for, except any that an order of spins or orbitals brings, so the crystal may be unstable against one.", "The hull is built from a list of measured and predicted phases of these elements, in the same method. Most of those were relaxed by a learned potential and then loosely by DFT, which in a few left the potential's cell as it was.", "The energies of the metals with a U, and of O₂, F₂ and Cl₂, each have a shift that is fitted to measured formation enthalpies.", "A label such as O1 counts that element's sites, in the structure's order.", "The formation energy is relative to bcc Cs, Cr's fitted energy, black As (not its usual form) and O₂'s fitted energy.", "Our list of phases has no other structure of this formula, so none was compared.", "r²SCAN+U can choose the wrong magnetic order, or give one to a crystal that really has none."], "caution": "Some of these results are doubtful; see the notes after them.", "structure": {"cell": {"a": 8.196, "b": 5.301, "c": 8.863, "beta": 95.86}, "sites": [["Cs", "2a", 0, 0, 0], ["Cr", "2c", 0, 0, 0.5], ["As", "4i", 0.3738, 0, 0.6748], ["O", "4i", 0.2269, 0, 0.5224], ["O", "4i", 0.3192, 0, 0.8466], ["O", "8j", 0.0015, 0.2455, 0.3499]], "relaxed_in": "r²SCAN+U (U = 1 eV on Cr)", "before_relaxation": {"source": "a calculated one from the Alexandria database", "space_group": "C2/m", "cell": {"a": 8.502, "b": 5.367, "c": 9.031, "beta": 94.85}, "sites": [["Cs", "2a", 0, 0, 0], ["Cr", "2c", 0, 0, 0.5], ["As", "4i", 0.3694, 0, 0.6741], ["O", "4i", 0.2288, 0, 0.5216], ["O", "4i", 0.3153, 0, 0.8473], ["O", "8j", 0.0049, 0.2466, 0.3485]]}}, "values": {"formation_energy_eV_per_atom": -1.572, "energy_above_hull_meV_per_atom": 118, "band_gap_eV": 0.3, "gap_is_direct": false, "least_direct_gap_eV": 0.37, "density_g_per_cm3": 4.01, "volume_Å3_per_atom": 15.96, "magnetic_order": "ferromagnetic", "kind_of_order_is_decided_in_this_method": false, "net_moment_μB_per_formula_unit": 1.0, "dimensions_of_bonding": 3, "is_polar": false, "nearest_neighbours_Å": {"As–O": 1.63, "Cr–O": 1.85, "Cs–O": 3.07}, "neighbours": {"Cs": "10 O (2 at 3.07, 4 at 3.26 and 4 at 3.36 Å)", "Cr": "6 O (2 at 1.85 and 4 at 1.86 Å) [CrO₆ octahedron]", "As": "4 O (1 at 1.63, 1 at 1.71 and 2 at 1.72 Å) [AsO₄ tetrahedron, angles 103 to 120°]", "O1": "1 As at 1.71 Å and 1 Cr at 1.85 Å (As–O–Cr 135°)", "O2": "1 As at 1.63 Å and 3 Cs (1 at 3.07 and 2 at 3.26 Å)", "O3": "1 As at 1.72 Å, 1 Cr at 1.86 Å (As–O–Cr 133°) and 1 Cs at 3.36 Å"}, "lowest_mixture_of_other_formulas": [{"formula": "CsAs3O8", "space_group": "C2/c", "share_of_atoms": 0.667, "formation_energy_eV_per_atom": -1.551, "structure_is_from": "the Materials Project"}, {"formula": "CsCr3O8", "space_group": "C2/m", "share_of_atoms": 0.333, "formation_energy_eV_per_atom": -1.967, "structure_is_by_analogy": true}], "energy_above_that_mixture_meV_per_atom": 118}, "notes_on_the_results": {"notes": ["Through its 6 O, Cr shares corners with 6 As. Through its 4 O, As shares corners with 3 Cr. That count leaves out Cs.", "The CsCr₃O₈ in the mixture lies 6 meV per atom below a measured form, which is in space group Pnma (COD 1542252).", "The magnetic order is undecided, since the lowest states are too close to rank with confidence.", "Occupations of the d shells' natural orbitals, out of 1 for each spin, with U = 1 eV on Cr: Cr, majority 0.96, 0.53, 0.47, 0.42, 0.40 and minority 0.37, 0.36, 0.25, 0.24, 0.16.", "The electrons with a U may settle in several states, and this is the lowest that a search found in this cell.", "The band gap is indirect, from the zone-boundary point k = (1, 0, −0.5) to a point near k = (0, 0.2, 0). Both edges of the gap belong to the majority spin. The least direct gap within one spin lies at a point near k = (0.01, 0.26, −0.49). Here k is in the reciprocal axes of the conventional cell.", "In our tests on oxides of tetravalent or pentavalent Cr, so narrow a gap in r²SCAN with a U was typically a quarter of HSE06's. So it may be several times too narrow, though the only one that we could set against measurement was too wide."]}, "run_times": {"relaxation_and_ground_state": ["The learned potential PET-OMat, first guess at the structure, which DFT may not use (12 atoms): 7 s on 4 vCPUs (Intel Xeon).", "r²SCAN+U single point, 19 runs (12 atoms): from 12 s (64 k-points, light settings) to 36 s (50 k-points, spin-polarised) on 4 vCPUs (Intel Xeon), summing to 6.7 min.", "r²SCAN+U single point, 14 runs (spin-polarised): from 10 s (24 atoms, 32 k-points, light settings) to 34 s (24 atoms, 120 k-points) on 16 vCPUs (Intel Xeon), summing to 4.1 min.", "r²SCAN+U search for the lowest filling of the orbitals, 2 runs (12 atoms, 18 k-points, spin-polarised, light settings): 15 to 98 s each on 4 vCPUs (Intel Xeon).", "r²SCAN+U relaxation (12 atoms, 96 k-points, spin-polarised, 7 steps): 16 s on 16 vCPUs (Intel Xeon).", "r²SCAN+U single point with band energies, 3 runs (12 atoms, 240 k-points, spin-polarised): from 18 s (bands at 203 k-points) to 28 s (bands at 15 k-points) on 16 vCPUs (Intel Xeon), summing to 64 s.", "Together these used 2.0 vCPU-hours."]}}